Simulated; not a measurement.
{"formula": "C12H10Cl2N2O6", "space_group": "P-1", "property": "orbital make-up of the electronic states", "method": {"name": "r²SCAN+rVV10, with Löwdin's projections of the states", "program": "our DFT code", "known_error": "In our tests on 61 crystals, our DFT code and VASP agreed within 0.05 eV on a centre and 1 point on a share nine times in ten, but another choice of orbitals often changes a share by 10 to 60% of itself, and typically moves a centre by 0.1 eV, or by 0.3 for an early metal's d and 0.7 for a metal's p."}, "notes": ["Our DFT code projects the states on free atoms' orbitals, made orthogonal by Löwdin's method, and our own script averages over energy, so counts and shares are approximate.", "A shell's centre is the mean energy of the middle 80% of its filled states, over all its element's atoms, and its marks are the means around their 10% and 90% points. Its count includes its share of the bonds, so a formally empty shell has one too.", "What a shell has below the lowest energy that is counted, as in the 2s bands of N, O and F, is left out, so its count can be short.", "Energies are from the valence-band top, and states are counted down to −12 eV. A shell may have gaps between its marks, so its centre is a mean and needn't be a level. Weight in a distant band can pull a mark far out, and the centre too.", "The shares of the highest filled and the lowest empty state are means over any states that are degenerate with them. Those within 0.3 eV can differ, since a flatter band nearby can outweigh that state.", "The rest of the states lies in shells that aren't named, such as most elements' outer s, or in no orbital, as between the atoms.", "The remaining notes are on the crystal's structure and ground state.", "In a crystal of molecules, the gap in r²SCAN+rVV10 was typically 35 to 45% narrower than by G₀W₀ in our tests."], "values": {"filled_shells": {"C 2p": {"electrons_per_atom": 2.4, "centre_eV": -5.31, "lower_mark_eV": -9.4, "upper_mark_eV": -1.3}, "H 1s": {"electrons_per_atom": 0.6, "centre_eV": -6.03, "lower_mark_eV": -9.9, "upper_mark_eV": -2.3}, "O 2p": {"electrons_per_atom": 4.7, "centre_eV": -3.39, "lower_mark_eV": -7.7, "upper_mark_eV": -0.6}, "N 2p": {"electrons_per_atom": 3.7, "centre_eV": -5.22, "lower_mark_eV": -9.8, "upper_mark_eV": -0.7}, "Cl 3p": {"electrons_per_atom": 5.0, "centre_eV": -2.92, "lower_mark_eV": -6.3, "upper_mark_eV": -0.8}}, "shares_within_0.3_eV_of_the_valence_band_top_percent": {"C 2p": 51, "Cl 3p": 31, "O 2p": 15, "N 2p": 2, "H 1s": 1, "the rest": 1}, "shares_within_0.3_eV_of_the_conduction_band_bottom_percent": {"C 2p": 73, "O 2p": 20, "Cl 3p": 2, "the rest": 4}, "shares_of_the_highest_filled_state_percent": {"C 2p": 52, "Cl 3p": 30, "O 2p": 15, "N 2p": 2, "the rest": 1}, "shares_of_the_lowest_empty_state_percent": {"C 2p": 74, "O 2p": 20, "Cl 3p": 2, "the rest": 4}}, "structure": {"cell": {"a": 6.545, "b": 6.97, "c": 6.902, "alpha": 101.74, "beta": 96.18, "gamma": 92.39}, "sites": [["C", "2i", 0.054, 0.3336, 0.0654], ["C", "2i", 0.1088, 0.8314, 0.5312], ["C", "2i", 0.137, 0.6633, 0.0414], ["C", "2i", 0.1959, 0.4954, 0.1089], ["C", "2i", 0.2097, 0.0355, 0.5974], ["C", "2i", 0.4026, 0.4786, 0.2162], ["H", "2i", 0.0958, 0.2016, 0.1148], ["H", "2i", 0.1541, 0.3294, 0.592], ["H", "2i", 0.2565, 0.06, 0.758], ["H", "2i", 0.3514, 0.0398, 0.5276], ["H", "2i", 0.4372, 0.6896, 0.6523], ["O", "2i", 0.2079, 0.6886, 0.5586], ["O", "2i", 0.4155, 0.3161, 0.287], ["O", "2i", 0.4534, 0.4004, 0.7662], ["N", "2i", 0.0848, 0.1911, 0.553], ["Cl", "2i", 0.2907, 0.8801, 0.0924]], "relaxed_in": "r²SCAN+rVV10", "starting_structure": "a measured one from the Crystallography Open Database"}, "ground_state": {"method": "r²SCAN+rVV10", "program": "our DFT code", "energy_above_hull_meV_per_atom": 216, "magnetic_order": "none"}, "run_times": {"this_property": ["Our DFT code, r²SCAN+rVV10 single point with density of states (32 atoms, 4×4×4 k-mesh, 648-point k-mesh for the density of states): 52 s on 16 vCPUs (AMD EPYC)."]}}